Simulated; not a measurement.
{"formula": "Mg3N2", "space_group": "Ia-3", "property": "point defect", "of": {"defect": "Al on Mg's site"}, "method": {"name": "r²SCAN supercell at one k-point, searched from several starting structures in PBEsol, corrected for its size, and set against HSE06's band edges", "program": "VASP 6.6.1, with our DFT code for the band edges and the permittivity, and pydefect 0.10.1 for the correction", "known_error": "Twenty donors' levels were 0.15 eV from measured ones on average, but the seven deeper than 0.1 eV were 0.4 off and the worst 1.4; formation energies were 0.5 eV off for Schottky and Frenkel pairs, nearly all in halides, and a like calculation of neutral oxygen vacancies was 0.8 eV off."}, "notes": ["Charges from +1 to −1 were calculated, in a supercell of 80 atoms whose images lie 9.9 Å apart. There, at one mean-value k-point, away from Γ, VASP relaxed eight defect structures with PBEsol, and then, with r²SCAN, the best at each charge that the defect held. A relaxation stops, often at its first step in the second functional, once it is predicted to gain under 4 meV more in the first or 8 meV in the second, and that gain is counted. One that runs out of steps may have up to 50 meV left. The size correction (after Kumagai and Oba) uses a static permittivity of 9.7.", "Aligned by the mean electrostatic potential, HSE06's valence-band top lies 0.60 eV below r²SCAN's, and its conduction-band bottom 0.06 eV below r²SCAN's, whose gap is 2.21 eV with the supercell's settings. Unless it is said below, a deep level stays put while those edges move, so its depth changes by that edge's shift.", "A DX centre isn't ruled out, since the search has missed that deep state of charge −1 in other such donors. Only the nearest neighbours are listed, so longer bonds may be left out. HSE06 often makes so wide a gap too narrow, by a few tenths of an eV or, in the widest, by over 2 eV, so levels may lie further from one edge or both than is given, and one just inside the true gap may be missed. The edges' error also passes into the formation energies of charged states, and of those with a shallow or localised carrier.", "The remaining notes are on the crystal's structure and ground state.", "The gap in r²SCAN is typically 20 to 30% too narrow, by our tests."], "values": {"host_band_gap_eV": 2.75, "stable_charges": [1, 0], "transition_levels": [{"charges": "+1/0", "above_valence_band_eV": 2.72, "below_conduction_band_eV": 0.03, "kind": "shallow donor"}], "formation_energy_with_fermi_level_at_valence_band_top_eV": {"+1": -1.94, "0": 0.78}, "formation_energy_with_fermi_level_in_mid_gap_eV": -0.57, "growth_for_these_energies": {"favours_the_defect": "most", "chemical_potentials_from_elements_at_0_K_eV": {"Al": -0.96, "Mg": 0.0}, "in_equilibrium_with": ["elemental Mg", "solid AlN from the Materials Project"]}}, "structure": {"cell": {"a": 9.932}, "sites": [["Mg", "48e", 0.0978, 0.139, 0.6323], ["N", "8a", 0, 0, 0], ["N", "24d", 0.2808, 0, 0.25]], "relaxed_in": "r²SCAN", "starting_structure": "a calculated one from the Materials Project"}, "ground_state": {"method": "r²SCAN", "program": "our DFT code", "energy_above_hull_meV_per_atom": 0, "magnetic_order": "none"}, "notes_on_the_results": {"notes": ["The level (+1/0) is shallow: no deeper state of its electron was found by a search that began in PBEsol, and a hydrogen-like model with a calculated band mass of 0.22 free-electron masses binds it by roughly 0.032 eV.", "At a charge of +1, it has 4 N at 1.93 to 1.99 Å, where Mg had 4 N at 2.08 to 2.17 Å.", "N₂ is taken as no richer than at 1000 K and 1 bar, and all else is at 0 K. With the Fermi level less than 1.94 eV above the valence-band top its energy is below zero, so it would form until it had pushed the Fermi level back."]}, "run_times": {"this_property": ["Our DFT code, r²SCAN single point (40 atoms, 3×3×3 k-mesh): 6 s on 4 vCPUs (Intel Xeon).", "Our DFT code, HSE06 single point with band energies (40 atoms, 3×3×3 k-mesh, bands at 1 k-point): 51 s on 16 vCPUs (AMD EPYC).", "Our DFT code, r²SCAN single point with band energies (40 atoms, 32 k-points, bands at 4 k-points): 11 s on 4 vCPUs (Intel Xeon).", "Our DFT code, r²SCAN DFPT Γ-point phonons, permittivity and Born charges with their ground state (40 atoms, 32 k-points, 32-point k-mesh for the density and further k-points of its own for the field's response): 98 s on 16 vCPUs (AMD EPYC).", "pydefect, finite-size charge corrections, 7 runs: 2 s each on 4 vCPUs, summing to 14 s.", "Its runs, timed or not, include those on the perfect crystal, and any on an element, but not those behind its hull of competing phases."]}}